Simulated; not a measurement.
{"formula": "LaRh2", "space_group": "Fd-3m", "property": "relaxed structure and ground state", "method": {"name": "vdW-DF2", "program": "VASP 6.6.1", "in_general": "The crystal is relaxed with density functional theory in VASP, a plane-wave PAW code, using vdW-DF2, a nonlocal van der Waals functional, with spin. DFT starts from a learned potential's guess (PET-MAD or PET-OMat) where that lies near the starting structure, and from the starting structure too where the guess goes far. A few collinear magnetic orders are tried wherever a moment survives, and the relaxation keeps the starting symmetry unless such an order lowers it. All this is at 0 K, for perfectly ordered crystals, without zero-point energy, spin–orbit coupling or a Hubbard U. VASP gives the energies, forces and stresses, and our own optimiser moves the atoms and the cell, with the stress corrected for the finite cutoff."}, "values": {"volume_Å3_per_atom": 20.89, "density_g_per_cm3": 9.13, "formation_energy_eV_per_atom": -0.762, "band_gap_eV": 0.0, "magnetic_order": "none"}, "structure": {"origin_choice": 2, "cell": {"a": 7.944}, "sites": [["La", "8a", 0.125, 0.125, 0.125], ["Rh", "16d", 0.5, 0.5, 0.5]], "relaxed_in": "vdW-DF2", "starting_structure": "a measured one from the Crystallography Open Database", "before_relaxation": {"space_group": "Fd-3m", "origin_choice": 2, "cell": {"a": 7.628}, "sites": [["La", "8a", 0.125, 0.125, 0.125], ["Rh", "16d", 0.5, 0.5, 0.5]]}}, "measured": ["Measured at an unlisted temperature: a = 7.628 Å (Transactions of the Metallurgical Society of AIME 245, 1561, 1969; COD 1539384). The relaxed volume is 12.9% larger."], "notes_on_the_results": {"notes": ["Relaxed LaRh₂: space group Fd-3m, 6 atoms in the primitive cell, 20.89 Å³ per atom, 9.13 g/cm³", "Neighbours: La has 12 Rh at 3.29 Å and 4 La at 3.44 Å. Rh has 6 Rh at 2.81 Å and 6 La at 3.29 Å [icosahedron].", "Formation energy: −0.762 eV per atom, from double hcp La (space group P6_3/mmc) and fcc Rh (space group Fm-3m).", "Magnetism: no moments. No lower state came from starting with parallel spins.", "Band gap (vdW-DF2): none, so it is a metal. The density of states at the Fermi level, averaged over about 0.1 eV, is 0.55 per eV per atom."]}, "run_times": {"this_calculation": ["The learned potential PET-MAD, first guess at the structure, which DFT may not use (6 atoms): 12 s on 4 vCPUs (AMD EPYC).", "VASP, vdW-DF2 single point, 4 runs (6 atoms): from 53 s (4×4×4 k-mesh, spin-polarised, light settings) to 1.9 min (6×6×6 k-mesh, spin-polarised, light settings) on 16 vCPUs (AMD EPYC), summing to 5.1 min.", "The learned potential PET-OMat, finite-difference Hessian to precondition DFT's relaxation (6 atoms): 10 s on 4 vCPUs (AMD EPYC).", "VASP, vdW-DF2 relaxation (6 atoms, 6×6×6 k-mesh, 3 steps): 2.1 min on 16 vCPUs (AMD EPYC).", "VASP, vdW-DF2 single point with band energies (6 atoms, 7×7×7 k-mesh, bands at 45 k-points): 2.1 min on 16 vCPUs (Intel Xeon).", "Together these used 2.5 vCPU-hours."]}}